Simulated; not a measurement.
{"formula": "Ag2ZnGa", "space_group": "Fm-3m", "property": "optical response and colour of a metal", "method": {"name": "r²SCAN", "program": "dft", "known_error": "In our tests on 21 metals, its reflectance near 633 nm missed the measured one by 4 percentage points in the median, but by 19 to 28 in copper, TiN and AuAl₂, and in an earlier test by 38 in VN."}, "notes": ["The spectrum is that of independent particles, without local fields or spin–orbit coupling. The free electrons' damping isn't calculated, but taken as 0.1 eV. The transitions between bands are smeared by 0.1 eV, and their lifetimes, which would smooth peaks and dips, are left out.", "A reflectance is a flat surface's at normal incidence, and the colour is that of its mirror reflection in daylight. They and ε are means over polarisations. The film is free-standing and has that mean ε, and the sunlight is AM1.5G. The sphere is far smaller than the wavelength, and a value for a range is a mean over photon energy.", "r²SCAN puts the filled d bands of Ag too high, so any transitions from them begin too low, in a true metal by some tenths of an eV.", "The lowest plasmon is taken as the first energy at which ε₁ rises through zero with an ε₂ under 2, or under 5 if that zero is sharp. The strongest peak of energy loss can lie far higher. Over 8 eV ε₁ often grazes zero, so the plasmon can be many eV wide, and another zero could have counted. Its energy hasn't been tested against measurement."], "caution": "The crystal's structure or ground state is in some doubt; see the notes after the results.", "values": {"unscreened_plasma_energy_of_free_electrons_eV": 7.93, "lowest_plasmon_eV": 11.45, "interband_onset_eV": null, "reflectance_percent": {"450 nm": 76, "550 nm": 72, "633 nm": 73, "650 nm": 73}, "permittivity_at_633_nm": {"ε1": -19, "ε2": 27}, "interband_ε2": {"0.5 eV": 20, "0.75 eV": 12, "1 eV": 21, "1.25 eV": 34, "1.5 eV": 38, "2 eV": 25, "3 eV": 8.7, "5 eV": 2.6}, "plasmonic_quality_−ε1/ε2_at_633_nm": 0.7, "colour_CIELAB": {"L*": 88, "a*": 1, "b*": -2, "C*": 3}, "sunlight_absorbed_by_an_opaque_piece_percent": 24, "daylight_through_a_10_nm_film_percent": 15, "absorption_of_a_small_sphere_in_water_um2_per_um3": {"400 to 700 nm": 9.2, "700 to 1350 nm": 3.4}, "mean_interband_ε2_from_800_to_2500_nm": 24}, "structure": {"cell": {"a": 6.364}, "sites": [["Ag", "8c", 0.25, 0.25, 0.25], ["Zn", "4a", 0, 0, 0], ["Ga", "4b", 0.5, 0.5, 0.5]], "relaxed_in": "r²SCAN", "starting_structure": "a calculated one from the Alexandria database"}, "ground_state": {"method": "r²SCAN", "program": "dft", "energy_above_hull_meV_per_atom": 76, "magnetic_order": "none"}, "notes_on_the_results": {"notes": ["With the transitions between bands, the lowest plasmon lies at 11.45 eV, where the mean ε₁ rises through zero and ε₂, with the free electrons' part, is 1.4.", "Up to 8 eV, the mean ε₂ of the transitions between bands has a local peak of 39 at 1.4 eV. It is already over 1 at 0.3 eV, the lowest energy that is looked at, so no onset is given. A clear window, in which it stays under 1 just above the plasmon, is looked for only where the plasmon lies under 5 eV.", "Between 0.5 and 5 eV, a small sphere of it in water absorbs with its most prominent peak at 4.99 eV, where its cross-section for each volume is 196 μm² per μm³ and ε is −3.1 + 2.7i. The sphere's plasmon needs ε₁ near −3.5 and a small ε₂.", "The remaining notes are on the crystal's structure and ground state.", "Another structure of this formula, one from Alexandria in space group Imm2, lies 45 meV per atom below the crystal."]}, "run_times": {"this_property": ["r²SCAN single point with independent-particle optics (4 atoms, 1,024 k-points, 53 bands, k·p interpolation between the k-points): 14 s on 4 vCPUs (AMD EPYC)."]}}